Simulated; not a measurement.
{"formula": "InIrS", "space_group": "Pmn2_1", "property": "elastic stiffness", "method": {"name": "r²SCAN, from the stresses under strains of about 1% with the atoms relaxed, at 0 K", "program": "dft", "known_error": "In our tests of r²SCAN on semiconductors and insulators without moments, the bulk modulus was typically 6% from the measured one (167 crystals), and the shear modulus 4%, mostly too high (57). The strained cells have tetrahedra with Blöchl's correction."}, "notes": ["The constants are the independent ones, in Voigt's notation, with x along a and y in the plane of a and b.", "The first three moduli are a polycrystal's, as Hill's means of Reuss's and Voigt's bounds, and they give the sound speeds and the Debye temperature. The hydrostatic bulk modulus is a single crystal's, in the limit of zero pressure. The minimum conductivity is Cahill's estimate of what vibrations alone would carry in the same solid fully disordered, at high temperature, and isn't the crystal's.", "An elastically stable crystal can still have unstable vibrations.", "The values leave out spin–orbit coupling."], "caution": "The crystal's structure or ground state is in some doubt; see the notes after the results.", "values": {"bulk_modulus_GPa": 116, "shear_modulus_GPa": 61.4, "young_modulus_GPa": 157, "poisson_ratio": 0.28, "elastically_stable": true, "elastic_constants_GPa": {"C11": 189, "C12": 59.8, "C13": 87.6, "C22": 187, "C23": 87.1, "C33": 206, "C44": 84.5, "C55": 75.1, "C66": 41.8}, "density_g_per_cm3": 10.2, "hydrostatic_bulk_modulus_GPa": 115, "bulk_modulus_bounds_GPa": [115, 117], "shear_modulus_bounds_GPa": [59.3, 63.4], "universal_anisotropy_index": 0.36, "bulk_over_shear_modulus": 1.89, "young_moduli_along_x_y_z_GPa": [148, 147, 145], "linear_compressibilities_along_x_y_z_per_TPa": [3.29, 3.34, 2.04], "longitudinal_sound_speed_km_per_s": 4.41, "transverse_sound_speed_km_per_s": 2.46, "mean_sound_speed_km_per_s": 2.74, "debye_temperature_K": 308, "minimum_lattice_thermal_conductivity_W_per_m_K": 0.74}, "structure": {"cell": {"a": 8.983, "b": 6.479, "c": 5.708}, "sites": [["In", "2a", 0, 0.0972, 0], ["In", "4b", 0.164, 0.5953, 0.1835], ["Ir", "2a", 0, 0.7424, 0.8012], ["Ir", "4b", 0.1668, 0.2253, 0.3658], ["S", "2a", 0, 0.3541, 0.647], ["S", "4b", 0.1782, 0.8683, 0.5438]], "relaxed_in": "r²SCAN", "starting_structure": "a calculated one from the Alexandria database"}, "ground_state": {"method": "r²SCAN", "program": "dft", "energy_above_hull_meV_per_atom": 42, "magnetic_order": "none"}, "notes_on_the_results": {"notes": ["The remaining notes are on the crystal's structure and ground state.", "In r²SCAN, a gap as narrow as this crystal's is often half the real one, or less."]}, "run_times": {"this_property": ["r²SCAN relaxation in a fixed cell for the elastic constants, 6 runs (18 atoms, 1,056 k-points): from 95 s (7 steps) to 7.8 min (8 steps) on 16 vCPUs, summing to 17 min."]}}